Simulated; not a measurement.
{"material": "NiP on c-BN(110)", "family": "contacts to nitride semiconductors", "design": {"semiconductor": "c-BN", "face": "(110)", "contact": "NiP"}, "name": "NiP on c-BN(110)", "semiconductor": "c-BN", "semiconductor_face": "(110)", "contact": "NiP", "contact_structure": "relaxed from COD 1537574", "contact_space_group": "Pbca", "spin": "none, so any magnetic order is left out", "terminating_element": null, "segregated_element": null, "method": "Periodic cells of alternating semiconductor and contact, each with two interfaces and its own orientation of the contact, which takes the strain. The learned potential PET-MAD chose each cell's endings and arrangement. Our DFT code then relaxed all but the semiconductor's middle in r²SCAN (PAW, 480 eV). A barrier joins r²SCAN's Fermi level to the bulk's HSE06 band edges through the electrostatic potential in that middle, with spin–orbit coupling in the valence edge. It and the interface energy are means of the cell's two interfaces. The interface energy is against the bulk semiconductor and the strained contact, whose strain energy is the learned potential's, at the chemical potentials given, which are in the middle of any range that is left free, and against the pure element for any added atoms. That with no reservoir has each cell at the potentials that favour it least, of those that the two crystals allow. A relaxation has settled once its forces are under 0.12 eV/Å and the next step promises under 0.03 eV, or once they are under 0.35 eV/Å and two steps have gained under 0.03 eV.", "check_against_measurements": {"summary": "This method failed its comparison with measurements on such contacts. Against published electron barriers of 13 contacts on GaN and AlN, it was 1.16 eV off (root mean square), though studies of n-type and p-type layers differ by more than that among themselves. Within one study, the difference between two contacts was 1.00 eV off, which is worse than the 0.42 eV of predicting none. AlGaN₂, BN, most compounds and interface energies are unchecked. That comparison came before the search was made to favour stoichiometric faces, and a rerun of most of its cases was still worse than predicting none. The calculated gaps of GaN and AlN are 3.15 and 5.61 eV, against a measured 3.43 (Liu et al., MRS Proceedings) and 6.02 (Physical Review B 82, 075208, 2010). So these values are this method's, and aren't known to be a real contact's.", "properties": {}}, "notes": ["every interface is clean and at 0 K; the search lets the outer 3 to 4 Å of each crystal mix, which for a reactive metal can take up most or all of the contact, as that may be only 11 Å thick", "the search is short and can miss the lowest arrangement, and the barriers have no image lowering or band bending", "the k-mesh is shifted to leave out the zone's centre, so states at a band's very edge aren't sampled; a negative barrier means that the Fermi level lies in the band, and its size is rough", "VASP supplied the band edges' small steps from the k-mesh to the true extrema, and the spin–orbit shift", "in choosing the cells, any more or less N than a stoichiometric face has was priced at whichever end of the semiconductor's range of chemical potentials favours it least"], "electron_barrier_eV": 2.85, "hole_barrier_eV": 2.93, "hse06_band_gap_eV": 5.78, "interface_energy_J_per_m2": 3.62, "interface_energy_with_no_reservoir_J_per_m2": 3.83, "values_are": "means over the cells", "cells_without_a_result": 0, "barrier_standard_error_eV": 0.5, "barrier_standard_error_is": "from these cells' scatter", "chemical_potentials_against_the_elements_eV": {"B": -1.32, "N": -1.32, "Ni": -0.47, "P": -0.47}, "cells": [{"contact_face": "(101)", "contact_strains_percent": [5.2, -0.7], "area_angstrom2": 55.4, "formula": "B96N96Ni32P32", "electron_barrier_eV": 3.35, "hole_barrier_eV": 2.43, "interface_energy_J_per_m2": 3.61, "rough_electron_barriers_at_the_semiconductors_upper_and_lower_faces_from_the_field_in_its_middle_eV": [3.5, 3.21], "k_mesh": [4, 4, 1], "largest_force_eV_per_angstrom": 0.253, "relaxation_settled": true, "thickest_mixed_layer_angstrom": 0.0, "contact_atoms": 64, "contact_atoms_over_3.6_angstrom_from_the_semiconductors": 44, "structure_from_the_learned_potential": {"lattice_angstrom": [[0.0, 7.227, 0.0], [-7.665, 0.0, 0.0], [0.688, 3.478, 35.675]], "species": ["P", "Ni", "P", "Ni", "P", "Ni", "Ni", "P", "P", "Ni", "Ni", "P", "Ni", "Ni", "P", "P", "N", "N", "B", "B", "B", "N", "N", "B", "N", "N", "B", "B", "B", "N", "N", "N", "B", "N", "B", "B", "N", "B", "N", "B", "N", "B", "N", "N", "N", "N", "B", "B", "B", "N", "B", "B", "B", "N", "B", "B", "N", "N", "B", "N", "B", "B", "N", "N", "B", "N", "B", "B", "B", "N", "N", "B", "B", "N", "N", "N", "N", "N", "N", "N", "N", "N", "B", "B", "B", "B", "B", "B", "N", "N", "N", "N", "N", "N", "B", "B", "B", "B", "B", "B", "N", "N", "N", "N", "N", "N", "B", "B", "B", "B", "B", "B", "N", "N", "N", "N", "N", "N", "B", "B", "B", "B", "B", "B", "N", "N", "N", "N", "N", "N", "B", "B", "B", "B", "B", "B", "N", "N", "N", "N", "N", "N", "B", "B", "B", "B", "B", "B", "N", "B", "N", "N", "N", "B", "B", "N", "B", "N", "B", "B", "N", "N", "B", "N", "N", "B", "B", "N", "B", "N", "B", "B", "B", "B", "N", "B", "N", "B", "N", "N", "N", "B", "N", "B", "B", "B", "N", "N", "N", "N", "B", "B", "N", "B", "N", "B", "B", "B", "N", "N", "N", "B", "N", "B", "B", "N", "N", "B", "P", "P", "Ni", "Ni", "P", "P", "Ni", "Ni", "P", "Ni", "Ni", "Ni", "Ni", "P", "P", "P", "P", "Ni", "Ni", "P", "P", "Ni", "Ni", "P", "P", "Ni", "Ni", "P", "P", "Ni", "Ni", "P", "P", "Ni", "Ni", "P", "P", "Ni", "Ni", "P", "P", "Ni", "Ni", "P", "P", "Ni", "Ni", "P"], "cartesian_positions_angstrom": [[-2.44, 2.857, -13.786], [-4.05, 6.611, -13.629], [-6.77, 2.835, -13.425], [-0.097, 0.754, -13.42], [-1.85, 6.445, -13.17], [-0.844, 4.342, -13.168], [-4.597, 2.985, -12.942], [-6.128, 6.441, -12.898], [-4.717, 0.921, -12.032], [-6.42, 4.511, -11.906], [-2.431, 2.955, -11.57], [-1.108, 1.012, -11.447], [-2.939, 7.056, -11.34], [-6.652, 0.245, -10.974], [-4.589, 3.968, -10.957], [-0.606, 4.06, -10.938], [-2.573, 6.203, -9.611], [-5.057, 2.701, -9.602], [-6.4, 1.88, -9.577], [-1.226, 5.434, -9.573], [-3.898, 5.424, -9.554], [-0.031, 2.746, -9.543], [-2.555, 2.636, -9.542], [-1.266, 1.822, -9.517], [-7.626, 6.316, -9.509], [-5.142, 6.296, -9.492], [-6.38, 5.544, -9.402], [-3.806, 1.915, -9.378], [-2.549, 7.169, -8.352], [-3.829, 0.866, -8.342], [-6.386, 0.935, -8.31], [-1.271, 0.856, -8.323], [-5.115, -0.003, -8.304], [-6.383, 4.482, -8.307], [-7.655, -0.003, -8.291], [-2.541, 3.62, -8.288], [-3.834, 4.486, -8.275], [-0.003, 3.618, -8.256], [-1.264, 4.507, -8.277], [-5.101, 3.614, -8.257], [-2.553, 6.316, -7.032], [-1.276, 1.787, -7.017], [-0.003, 2.698, -7.011], [-2.548, 2.692, -7.02], [-7.656, 6.325, -6.999], [-5.109, 2.692, -7.015], [-6.391, 1.808, -6.999], [-1.274, 5.422, -7.009], [-3.829, 5.42, -7.004], [-5.109, 6.331, -6.999], [-3.822, 1.797, -7.002], [-6.379, 5.427, -6.99], [-2.548, -0.008, -5.744], [-3.826, 0.893, -5.746], [-7.656, -0.006, -5.726], [-0.001, 3.608, -5.73], [-6.384, 4.501, -5.744], [-1.272, 0.888, -5.75], [-5.107, -0.001, -5.73], [-6.384, 0.897, -5.738], [-5.105, 3.608, -5.734], [-2.551, 3.608, -5.738], [-3.831, 4.508, -5.734], [-1.276, 4.509, -5.745], [-6.386, 1.804, -4.456], [-5.107, 2.71, -4.468], [-3.826, 5.421, -4.453], [-1.273, 1.8, -4.461], [-6.385, 5.415, -4.46], [-2.551, 6.325, -4.47], [-5.108, 6.325, -4.462], [-1.277, 5.414, -4.458], [-3.827, 1.803, -4.457], [0.0, 6.32, -4.462], [0.002, 2.708, -4.469], [-2.552, 2.708, -4.471], [-1.278, 4.517, -3.194], [-1.278, 0.903, -3.194], [-6.387, 4.517, -3.194], [-6.387, 0.903, -3.194], [-3.832, 4.517, -3.194], [-3.832, 0.903, -3.194], [0.0, 0.0, -3.194], [0.0, 3.613, -3.194], [-5.11, 0.0, -3.194], [-5.11, 3.613, -3.194], [-2.555, 0.0, -3.194], [-2.555, 3.613, -3.194], [0.0, 6.323, -1.916], [0.0, 2.71, -1.916], [-5.11, 6.323, -1.916], [-5.11, 2.71, -1.916], [-2.555, 6.323, -1.916], [-2.555, 2.71, -1.916], [-6.387, 1.807, -1.916], [-6.387, 5.42, -1.916], [-3.832, 1.807, -1.916], [-3.832, 5.42, -1.916], [-1.278, 1.807, -1.916], [-1.278, 5.42, -1.916], [-6.387, 0.903, -0.639], [-6.387, 4.517, -0.639], [-3.832, 0.903, -0.639], [-3.832, 4.517, -0.639], [-1.278, 0.903, -0.639], [-1.278, 4.517, -0.639], [-5.11, 3.613, -0.639], [-5.11, 7.227, -0.639], [-2.555, 3.613, -0.639], [-2.555, 7.227, -0.639], [0.0, 3.613, -0.639], [0.0, 7.227, -0.639], [-5.11, 2.71, 0.639], [-5.11, 6.323, 0.639], [-2.555, 2.71, 0.639], [-2.555, 6.323, 0.639], [-7.665, 2.71, 0.639], [-7.665, 6.323, 0.639], [-3.832, 5.42, 0.639], [-3.832, 1.807, 0.639], [-1.278, 5.42, 0.639], [-1.278, 1.807, 0.639], [-6.387, 5.42, 0.639], [-6.387, 1.807, 0.639], [-3.832, 4.517, 1.916], [-3.832, 0.903, 1.916], [-1.278, 4.517, 1.916], [-1.278, 0.903, 1.916], [-6.387, 4.517, 1.916], [-6.387, 0.903, 1.916], [-2.555, 0.0, 1.916], [-2.555, 3.613, 1.916], [0.0, 0.0, 1.916], [0.0, 3.613, 1.916], [-5.11, 0.0, 1.916], [-5.11, 3.613, 1.916], [-2.555, 6.323, 3.194], [-2.555, 2.71, 3.194], [0.0, 6.323, 3.194], [0.0, 2.71, 3.194], [-5.11, 6.323, 3.194], [-5.11, 2.71, 3.194], [-1.278, 1.807, 3.194], [-1.278, 5.42, 3.194], [-6.387, 1.807, 3.194], [-6.387, 5.42, 3.194], [-3.832, 1.807, 3.194], [-3.832, 5.42, 3.194], [-3.83, 0.905, 4.462], [-2.55, -0.0, 4.454], [-3.838, 4.519, 4.46], [-6.392, 4.516, 4.467], [-1.281, 4.514, 4.47], [-2.559, 3.612, 4.457], [-5.11, -0.0, 4.455], [-1.273, 0.902, 4.47], [-5.114, 3.61, 4.454], [-6.386, 0.904, 4.468], [-7.667, 3.609, 4.464], [-7.659, -0.0, 4.458], [-5.117, 6.32, 5.73], [-5.107, 2.703, 5.733], [-3.829, 1.809, 5.721], [-2.554, 6.32, 5.736], [-2.552, 2.705, 5.73], [-3.836, 5.423, 5.721], [-6.391, 5.414, 5.739], [-0.004, 6.319, 5.745], [-1.273, 1.808, 5.741], [-7.663, 2.705, 5.757], [-6.389, 1.803, 5.746], [-1.274, 5.415, 5.742], [-2.555, 0.009, 6.99], [-5.121, 0.008, 6.996], [-3.838, 0.907, 6.984], [-5.112, 3.619, 6.988], [-3.834, 4.519, 6.995], [-2.544, 3.626, 6.994], [-6.378, 4.519, 7.011], [-1.282, 0.908, 7.023], [-6.395, 0.903, 7.031], [-0.003, -0.003, 7.034], [-1.266, 4.516, 7.024], [-7.653, 3.613, 7.04], [-3.811, 1.833, 8.224], [-3.866, 5.433, 8.236], [-5.099, 6.336, 8.264], [-2.572, 2.732, 8.26], [-2.568, 6.299, 8.283], [-5.103, 2.702, 8.278], [-1.268, 1.832, 8.317], [-6.405, 5.416, 8.318], [-7.657, 6.307, 8.33], [-1.298, 5.393, 8.334], [-0.006, 2.695, 8.355], [-6.36, 1.793, 8.341], [-2.477, 0.071, 9.405], [-5.23, 3.715, 9.43], [-3.712, 0.936, 9.473], [-1.238, 0.844, 9.514], [-6.453, 4.485, 9.512], [-4.991, 0.024, 9.54], [-3.971, 4.547, 9.536], [-2.675, 3.626, 9.562], [-7.577, 0.059, 9.571], [-1.401, 4.488, 9.614], [-6.253, 0.88, 9.604], [-0.058, 3.695, 9.628], [-3.342, 2.152, 10.857], [-4.216, 5.864, 10.853], [-1.998, 5.605, 11.208], [-5.587, 2.156, 11.242], [-0.011, 6.416, 11.378], [-0.054, 2.751, 11.536], [-1.581, 0.97, 11.504], [-5.785, 5.947, 12.376], [-5.76, 3.86, 12.529], [-7.28, 0.764, 12.893], [-3.429, 6.495, 12.984], [-0.217, 4.456, 13.09], [-3.984, 2.773, 13.187], [-2.455, 4.457, 13.058], [-5.103, 0.788, 13.194], [-1.875, 0.847, 13.65], [-0.242, 6.406, 14.45], [-1.947, 2.921, 14.63], [-5.724, 4.203, 14.726], [-4.624, 6.285, 14.898], [-7.413, 2.726, 14.932], [-6.29, 0.659, 15.135], [-2.393, 6.457, 15.232], [-4.101, 2.735, 15.461], [-2.494, 4.398, 16.272], [-4.227, 0.667, 16.529], [-0.288, 6.47, 16.649], [-6.898, 4.394, 16.699], [-2.009, 0.768, 16.891], [-0.931, 2.856, 16.926], [-4.665, 4.302, 17.042], [-6.388, 0.779, 17.348], [-4.793, 6.362, 18.144], [-6.514, 2.878, 18.343], [-2.555, 4.256, 18.488], [-1.501, 6.345, 18.59], [-4.284, 2.74, 18.684], [-3.217, 0.644, 18.829], [-6.942, 6.458, 18.95], [-0.994, 2.728, 19.171], [-7.08, 4.383, 20.008], [-1.134, 0.65, 20.232], [-4.839, 6.487, 20.372], [-3.758, 4.394, 20.404], [-6.586, 0.778, 20.594], [-5.49, 2.875, 20.606], [-1.54, 4.239, 20.816], [-3.259, 0.762, 21.08]]}, "structure_relaxed_in_r2scan": {"lattice_angstrom": [[0.0, 7.227, 0.0], [-7.665, 0.0, 0.0], [0.577, 3.334, 35.649]], "species": ["P", "Ni", "P", "Ni", "P", "Ni", "Ni", "P", "P", "Ni", "Ni", "P", "Ni", "Ni", "P", "P", "N", "N", "B", "B", "B", "N", "N", "B", "N", "N", "B", "B", "B", "N", "N", "N", "B", "N", "B", "B", "N", "B", "N", "B", "N", "B", "N", "N", "N", "N", "B", "B", "B", "N", "B", "B", "B", "N", "B", "B", "N", "N", "B", "N", "B", "B", "N", "N", "B", "N", "B", "B", "B", "N", "N", "B", "B", "N", "N", "N", "N", "N", "N", "N", "N", "N", "B", "B", "B", "B", "B", "B", "N", "N", "N", "N", "N", "N", "B", "B", "B", "B", "B", "B", "N", "N", "N", "N", "N", "N", "B", "B", "B", "B", "B", "B", "N", "N", "N", "N", "N", "N", "B", "B", "B", "B", "B", "B", "N", "N", "N", "N", "N", "N", "B", "B", "B", "B", "B", "B", "N", "N", "N", "N", "N", "N", "B", "B", "B", "B", "B", "B", "N", "B", "N", "N", "N", "B", "B", "N", "B", "N", "B", "B", "N", "N", "B", "N", "N", "B", "B", "N", "B", "N", "B", "B", "B", "B", "N", "B", "N", "B", "N", "N", "N", "B", "N", "B", "B", "B", "N", "N", "N", "N", "B", "B", "N", "B", "N", "B", "B", "B", "N", "N", "N", "B", "N", "B", "B", "N", "N", "B", "P", "P", "Ni", "Ni", "P", "P", "Ni", "Ni", "P", "Ni", "Ni", "Ni", "Ni", "P", "P", "P", "P", "Ni", "Ni", "P", "P", "Ni", "Ni", "P", "P", "Ni", "Ni", "P", "P", "Ni", "Ni", "P", "P", "Ni", "Ni", "P", "P", "Ni", "Ni", "P", "P", "Ni", "Ni", "P", "P", "Ni", "Ni", "P"], "cartesian_positions_angstrom": [[-2.393, 2.976, -13.782], [-4.002, 6.718, -13.603], [-6.731, 2.976, -13.374], [-0.044, 0.876, -13.408], [-1.801, 6.542, -13.177], [-0.802, 4.455, -13.174], [-4.561, 3.037, -12.911], [-6.092, 6.507, -12.913], [-4.64, 0.961, -11.944], [-6.422, 4.65, -11.815], [-2.418, 3.011, -11.544], [-0.985, 0.982, -11.406], [-2.831, 7.158, -11.344], [-6.589, 0.121, -10.91], [-4.601, 3.987, -10.939], [-0.585, 4.072, -10.918], [-2.571, 6.233, -9.626], [-5.055, 2.719, -9.615], [-6.409, 1.88, -9.604], [-1.228, 5.448, -9.577], [-3.902, 5.45, -9.575], [-0.034, 2.764, -9.564], [-2.558, 2.636, -9.571], [-1.265, 1.842, -9.535], [-7.629, 6.337, -9.51], [-5.152, 6.324, -9.511], [-6.384, 5.511, -9.478], [-3.802, 1.87, -9.455], [-2.553, 7.188, -8.363], [-3.83, 0.881, -8.332], [-6.388, 0.95, -8.313], [-1.279, 0.884, -8.327], [-5.124, 0.016, -8.324], [-6.386, 4.493, -8.298], [-7.661, 0.022, -8.306], [-2.553, 3.628, -8.326], [-3.843, 4.509, -8.294], [-0.007, 3.629, -8.269], [-1.274, 4.524, -8.285], [-5.106, 3.625, -8.269], [-2.558, 6.325, -7.034], [-1.286, 1.8, -7.029], [-0.004, 2.706, -7.014], [-2.557, 2.709, -7.035], [-7.663, 6.335, -7.013], [-5.106, 2.705, -7.02], [-6.39, 1.817, -7.018], [-1.281, 5.426, -7.018], [-3.836, 5.43, -7.021], [-5.114, 6.34, -7.016], [-3.824, 1.805, -7.02], [-6.386, 5.436, -7.008], [-2.555, -0.005, -5.751], [-3.829, 0.902, -5.755], [-7.665, 0.005, -5.744], [-0.007, 3.611, -5.739], [-6.39, 4.511, -5.747], [-1.284, 0.903, -5.75], [-5.113, 0.003, -5.745], [-6.387, 0.909, -5.745], [-5.106, 3.616, -5.739], [-2.558, 3.618, -5.751], [-3.836, 4.521, -5.746], [-1.278, 4.517, -5.742], [-6.39, 1.808, -4.467], [-5.113, 2.71, -4.47], [-3.834, 5.422, -4.468], [-1.279, 1.809, -4.47], [-6.386, 5.426, -4.467], [-2.558, 6.324, -4.467], [-5.108, 6.33, -4.47], [-1.28, 5.421, -4.469], [-3.831, 1.81, -4.471], [-0.002, 6.328, -4.47], [-0.001, 2.712, -4.466], [-2.554, 2.715, -4.476], [-1.278, 4.517, -3.194], [-1.278, 0.903, -3.194], [-6.387, 4.517, -3.194], [-6.387, 0.903, -3.194], [-3.832, 4.517, -3.194], [-3.832, 0.903, -3.194], [0.0, 0.0, -3.194], [0.0, 3.613, -3.194], [-5.11, 0.0, -3.194], [-5.11, 3.613, -3.194], [-2.555, 0.0, -3.194], [-2.555, 3.613, -3.194], [0.0, 6.323, -1.916], [0.0, 2.71, -1.916], [-5.11, 6.323, -1.916], [-5.11, 2.71, -1.916], [-2.555, 6.323, -1.916], [-2.555, 2.71, -1.916], [-6.387, 1.807, -1.916], [-6.387, 5.42, -1.916], [-3.832, 1.807, -1.916], [-3.832, 5.42, -1.916], [-1.278, 1.807, -1.916], [-1.278, 5.42, -1.916], [-6.387, 0.903, -0.639], [-6.387, 4.517, -0.639], [-3.832, 0.903, -0.639], [-3.832, 4.517, -0.639], [-1.278, 0.903, -0.639], [-1.278, 4.517, -0.639], [-5.11, 3.613, -0.639], [-5.11, 7.227, -0.639], [-2.555, 3.613, -0.639], [-2.555, 7.227, -0.639], [0.0, 3.613, -0.639], [0.0, 7.227, -0.639], [-5.11, 2.71, 0.639], [-5.11, 6.323, 0.639], [-2.555, 2.71, 0.639], [-2.555, 6.323, 0.639], [-7.665, 2.71, 0.639], [-7.665, 6.323, 0.639], [-3.832, 5.42, 0.639], [-3.832, 1.807, 0.639], [-1.278, 5.42, 0.639], [-1.278, 1.807, 0.639], [-6.387, 5.42, 0.639], [-6.387, 1.807, 0.639], [-3.832, 4.517, 1.916], [-3.832, 0.903, 1.916], [-1.278, 4.517, 1.916], [-1.278, 0.903, 1.916], [-6.387, 4.517, 1.916], [-6.387, 0.903, 1.916], [-2.555, 0.0, 1.916], [-2.555, 3.613, 1.916], [0.0, 0.0, 1.916], [0.0, 3.613, 1.916], [-5.11, 0.0, 1.916], [-5.11, 3.613, 1.916], [-2.555, 6.323, 3.194], [-2.555, 2.71, 3.194], [0.0, 6.323, 3.194], [0.0, 2.71, 3.194], [-5.11, 6.323, 3.194], [-5.11, 2.71, 3.194], [-1.278, 1.807, 3.194], [-1.278, 5.42, 3.194], [-6.387, 1.807, 3.194], [-6.387, 5.42, 3.194], [-3.832, 1.807, 3.194], [-3.832, 5.42, 3.194], [-3.833, 0.904, 4.463], [-2.551, 0.003, 4.465], [-3.829, 4.52, 4.466], [-6.385, 4.517, 4.468], [-1.274, 4.518, 4.473], [-2.55, 3.616, 4.467], [-5.114, 0.0, 4.469], [-1.275, 0.906, 4.472], [-5.108, 3.616, 4.466], [-6.389, 0.906, 4.472], [-7.662, 3.615, 4.476], [-7.664, -0.0, 4.476], [-5.108, 6.321, 5.74], [-5.108, 2.705, 5.741], [-3.824, 1.812, 5.726], [-2.554, 6.321, 5.742], [-2.546, 2.714, 5.743], [-3.832, 5.419, 5.736], [-6.388, 5.416, 5.748], [0.001, 6.318, 5.754], [-1.271, 1.807, 5.752], [-7.661, 2.704, 5.758], [-6.39, 1.803, 5.756], [-1.27, 5.417, 5.756], [-2.546, 0.006, 6.997], [-5.115, 0.005, 7.01], [-3.83, 0.907, 6.992], [-5.116, 3.617, 7.002], [-3.831, 4.514, 7.007], [-2.54, 3.623, 7.016], [-6.381, 4.512, 7.012], [-1.278, 0.903, 7.028], [-6.387, 0.902, 7.037], [0.002, -0.008, 7.044], [-1.263, 4.511, 7.038], [-7.655, 3.604, 7.052], [-3.809, 1.84, 8.232], [-3.86, 5.434, 8.251], [-5.09, 6.337, 8.275], [-2.564, 2.728, 8.274], [-2.56, 6.299, 8.288], [-5.106, 2.702, 8.294], [-1.258, 1.82, 8.337], [-6.405, 5.417, 8.33], [-7.654, 6.305, 8.328], [-1.292, 5.398, 8.353], [-0.002, 2.689, 8.36], [-6.363, 1.793, 8.36], [-2.468, 0.072, 9.414], [-5.233, 3.72, 9.433], [-3.704, 0.948, 9.482], [-1.223, 0.832, 9.546], [-6.456, 4.486, 9.531], [-4.976, 0.032, 9.537], [-3.968, 4.541, 9.545], [-2.67, 3.615, 9.574], [-7.558, 0.037, 9.58], [-1.396, 4.474, 9.627], [-6.244, 0.873, 9.621], [-0.058, 3.688, 9.627], [-3.332, 2.148, 10.879], [-4.15, 5.847, 10.863], [-1.988, 5.555, 11.297], [-5.569, 2.112, 11.276], [-0.014, 6.415, 11.382], [-0.026, 2.738, 11.558], [-1.572, 0.973, 11.514], [-5.745, 5.985, 12.312], [-5.733, 3.887, 12.499], [-7.269, 0.74, 12.909], [-3.42, 6.585, 12.988], [-0.203, 4.404, 13.154], [-3.965, 2.818, 13.248], [-2.424, 4.533, 13.26], [-5.087, 0.814, 13.178], [-1.838, 0.834, 13.656], [-0.168, 6.37, 14.464], [-1.954, 2.817, 14.703], [-5.751, 4.259, 14.718], [-4.644, 6.31, 14.882], [-7.417, 2.743, 14.951], [-6.279, 0.704, 15.143], [-2.374, 6.294, 15.156], [-4.153, 2.711, 15.466], [-2.517, 4.336, 16.303], [-4.242, 0.617, 16.534], [-0.315, 6.448, 16.643], [-6.924, 4.378, 16.711], [-2.024, 0.722, 16.853], [-0.945, 2.832, 16.95], [-4.693, 4.276, 17.036], [-6.414, 0.762, 17.354], [-4.801, 6.327, 18.157], [-6.558, 2.854, 18.358], [-2.608, 4.251, 18.507], [-1.53, 6.32, 18.59], [-4.321, 2.72, 18.685], [-3.236, 0.631, 18.803], [-6.964, 6.432, 18.935], [-1.054, 2.701, 19.174], [-7.117, 4.366, 20.003], [-1.177, 0.615, 20.221], [-4.89, 6.457, 20.386], [-3.807, 4.377, 20.436], [-6.628, 0.734, 20.583], [-5.538, 2.849, 20.592], [-1.589, 4.215, 20.808], [-3.304, 0.716, 21.068]]}}, {"contact_face": "(001)", "contact_strains_percent": [5.3, 5.2], "area_angstrom2": 36.9, "formula": "B64N64Ni24P20", "electron_barrier_eV": 2.35, "hole_barrier_eV": 3.43, "interface_energy_J_per_m2": 3.64, "k_mesh": [6, 4, 1], "largest_force_eV_per_angstrom": 0.251, "relaxation_settled": true, "thickest_mixed_layer_angstrom": 0.0, "contact_atoms": 44, "contact_atoms_over_3.6_angstrom_from_the_semiconductors": 32, "structure_from_the_learned_potential": {"lattice_angstrom": [[5.11, 0.0, 0.0], [0.0, 7.227, 0.0], [-1.279, 2.996, 36.632]], "species": ["Ni", "Ni", "P", "P", "P", "P", "Ni", "Ni", "Ni", "Ni", "N", "N", "N", "N", "B", "B", "B", "B", "N", "N", "N", "N", "B", "B", "B", "B", "N", "N", "N", "N", "B", "B", "B", "B", "N", "B", "B", "N", "B", "N", "B", "N", "N", "N", "B", "B", "B", "N", "B", "N", "N", "N", "N", "N", "B", "B", "B", "B", "N", "N", "N", "N", "B", "B", "B", "B", "N", "N", "N", "N", "B", "B", "B", "B", "N", "N", "N", "N", "B", "B", "B", "B", "N", "N", "N", "N", "B", "B", "B", "B", "N", "N", "N", "N", "B", "B", "B", "B", "N", "B", "B", "B", "N", "B", "N", "N", "B", "N", "B", "B", "B", "N", "N", "N", "B", "B", "B", "B", "N", "N", "N", "N", "B", "B", "B", "B", "N", "N", "N", "N", "B", "B", "B", "B", "N", "N", "N", "N", "Ni", "Ni", "Ni", "Ni", "P", "P", "P", "P", "Ni", "Ni", "Ni", "Ni", "P", "P", "P", "P", "Ni", "Ni", "Ni", "Ni", "P", "P", "P", "P", "Ni", "Ni", "Ni", "Ni", "P", "P", "P", "P", "Ni", "Ni"], "cartesian_positions_angstrom": [[2.537, 4.543, -13.625], [0.024, 0.924, -13.62], [1.159, 2.842, -13.197], [1.409, 6.458, -13.192], [4.195, 4.498, -12.138], [3.48, 0.886, -12.134], [0.008, 6.65, -11.54], [2.553, 3.036, -11.539], [5.053, 2.367, -11.468], [2.622, 5.965, -11.466], [0.002, 6.232, -9.568], [2.557, 2.616, -9.57], [2.556, 6.231, -9.537], [5.114, 2.612, -9.529], [3.829, 5.532, -9.386], [1.28, 1.924, -9.375], [1.282, 5.536, -9.386], [3.839, 1.922, -9.379], [3.83, 4.474, -8.336], [3.831, 0.854, -8.339], [1.28, 4.469, -8.339], [1.28, 0.852, -8.332], [5.114, -0.022, -8.311], [2.557, 3.585, -8.311], [2.554, -0.016, -8.31], [5.109, 3.604, -8.307], [2.553, 2.688, -7.027], [0.004, 6.305, -7.028], [5.115, 2.694, -7.028], [2.549, 6.304, -7.031], [3.836, 1.802, -6.997], [3.832, 5.419, -6.998], [1.277, 5.407, -6.995], [1.279, 1.796, -6.996], [1.283, 4.504, -5.752], [0.006, 3.606, -5.74], [0.001, -0.008, -5.743], [1.281, 0.886, -5.753], [2.563, -0.011, -5.743], [3.836, 0.895, -5.753], [2.556, 3.6, -5.74], [3.833, 4.506, -5.756], [2.558, 6.314, -4.476], [0.003, 6.316, -4.478], [3.837, 5.412, -4.464], [1.281, 5.412, -4.467], [1.283, 1.797, -4.466], [2.558, 2.699, -4.473], [3.835, 1.799, -4.464], [0.004, 2.698, -4.475], [3.832, 4.517, -3.194], [3.832, 0.903, -3.194], [1.278, 4.517, -3.194], [1.278, 0.903, -3.194], [0.0, 0.0, -3.194], [0.0, 3.613, -3.194], [2.555, 0.0, -3.194], [2.555, 3.613, -3.194], [0.0, 6.323, -1.916], [0.0, 2.71, -1.916], [2.555, 6.323, -1.916], [2.555, 2.71, -1.916], [1.278, 1.807, -1.916], [1.278, 5.42, -1.916], [3.832, 1.807, -1.916], [3.832, 5.42, -1.916], [1.278, 0.903, -0.639], [1.278, 4.517, -0.639], [3.832, 0.903, -0.639], [3.832, 4.517, -0.639], [2.555, 3.613, -0.639], [2.555, 7.227, -0.639], [5.11, 3.613, -0.639], [5.11, 7.227, -0.639], [2.555, 2.71, 0.639], [2.555, 6.323, 0.639], [0.0, 2.71, 0.639], [0.0, 6.323, 0.639], [3.832, 5.42, 0.639], [3.832, 1.807, 0.639], [1.278, 5.42, 0.639], [1.278, 1.807, 0.639], [3.832, 4.517, 1.916], [3.832, 0.903, 1.916], [1.278, 4.517, 1.916], [1.278, 0.903, 1.916], [0.0, 0.0, 1.916], [0.0, 3.613, 1.916], [2.555, 0.0, 1.916], [2.555, 3.613, 1.916], [0.0, 6.323, 3.194], [0.0, 2.71, 3.194], [2.555, 6.323, 3.194], [2.555, 2.71, 3.194], [1.278, 1.807, 3.194], [1.278, 5.42, 3.194], [3.832, 1.807, 3.194], [3.832, 5.42, 3.194], [3.831, 4.508, 4.478], [2.555, -0.002, 4.463], [0.001, 3.612, 4.463], [0.004, -0.004, 4.46], [3.835, 0.895, 4.476], [2.553, 3.61, 4.462], [1.276, 4.512, 4.477], [1.278, 0.9, 4.475], [3.832, 5.415, 5.743], [2.554, 6.317, 5.751], [1.278, 1.801, 5.74], [3.831, 1.806, 5.737], [1.281, 5.412, 5.743], [0.003, 6.317, 5.748], [2.551, 2.704, 5.751], [5.111, 2.7, 5.746], [0.004, -0.006, 6.996], [2.554, 3.605, 6.997], [2.551, -0.007, 6.996], [-0.001, 3.606, 6.99], [1.278, 0.895, 7.03], [1.277, 4.497, 7.027], [3.831, 4.499, 7.034], [3.831, 0.892, 7.028], [1.279, 5.404, 8.308], [3.831, 1.801, 8.309], [1.276, 1.805, 8.307], [3.836, 5.416, 8.308], [2.55, 2.662, 8.332], [0.001, 6.279, 8.333], [-0.0, 2.666, 8.33], [2.559, 6.28, 8.335], [5.102, 3.737, 9.365], [0.006, 0.121, 9.367], [2.561, 0.123, 9.378], [2.554, 3.739, 9.372], [1.272, 4.434, 9.56], [3.829, 4.428, 9.535], [1.284, 0.813, 9.535], [3.838, 0.827, 9.558], [3.879, 1.233, 11.506], [1.232, 4.838, 11.507], [3.843, 4.185, 11.502], [1.271, 0.573, 11.503], [4.754, 6.29, 12.133], [0.362, 2.678, 12.133], [2.664, 0.764, 13.196], [2.446, 4.373, 13.197], [1.295, 6.291, 13.623], [3.82, 2.675, 13.623], [3.801, 6.179, 14.28], [1.312, 2.566, 14.282], [0.334, 0.492, 15.11], [4.781, 4.106, 15.111], [2.087, 6.08, 15.816], [3.027, 2.466, 15.816], [3.702, 0.335, 16.52], [1.416, 3.95, 16.522], [1.153, 0.374, 17.219], [3.963, 3.985, 17.221], [4.704, 6.09, 17.985], [0.409, 2.476, 17.986], [2.966, 0.498, 18.646], [2.15, 4.112, 18.647], [1.408, 6.213, 19.41], [3.704, 2.6, 19.41], [3.964, 6.249, 20.106], [1.146, 2.64, 20.11], [0.469, 0.508, 20.819], [4.642, 4.12, 20.82], [2.219, 6.095, 21.521], [2.893, 2.482, 21.525], [3.86, 0.396, 22.35], [1.255, 4.018, 22.352]]}, "structure_relaxed_in_r2scan": {"lattice_angstrom": [[5.11, 0.0, 0.0], [0.0, 7.227, 0.0], [-1.273, 3.096, 36.675]], "species": ["Ni", "Ni", "P", "P", "P", "P", "Ni", "Ni", "Ni", "Ni", "N", "N", "N", "N", "B", "B", "B", "B", "N", "N", "N", "N", "B", "B", "B", "B", "N", "N", "N", "N", "B", "B", "B", "B", "N", "B", "B", "N", "B", "N", "B", "N", "N", "N", "B", "B", "B", "N", "B", "N", "N", "N", "N", "N", "B", "B", "B", "B", "N", "N", "N", "N", "B", "B", "B", "B", "N", "N", "N", "N", "B", "B", "B", "B", "N", "N", "N", "N", "B", "B", "B", "B", "N", "N", "N", "N", "B", "B", "B", "B", "N", "N", "N", "N", "B", "B", "B", "B", "N", "B", "B", "B", "N", "B", "N", "N", "B", "N", "B", "B", "B", "N", "N", "N", "B", "B", "B", "B", "N", "N", "N", "N", "B", "B", "B", "B", "N", "N", "N", "N", "B", "B", "B", "B", "N", "N", "N", "N", "Ni", "Ni", "Ni", "Ni", "P", "P", "P", "P", "Ni", "Ni", "Ni", "Ni", "P", "P", "P", "P", "Ni", "Ni", "Ni", "Ni", "P", "P", "P", "P", "Ni", "Ni", "Ni", "Ni", "P", "P", "P", "P", "Ni", "Ni"], "cartesian_positions_angstrom": [[2.495, 4.547, -13.672], [0.055, 0.928, -13.673], [1.048, 2.908, -13.12], [1.513, 6.529, -13.115], [4.19, 4.428, -12.144], [3.472, 0.817, -12.144], [0.03, 6.601, -11.543], [2.522, 2.983, -11.543], [5.019, 2.253, -11.392], [2.646, 5.862, -11.389], [-0.002, 6.278, -9.539], [2.555, 2.663, -9.537], [2.552, 6.276, -9.494], [5.11, 2.662, -9.493], [3.825, 5.548, -9.417], [1.273, 1.941, -9.423], [1.279, 5.555, -9.425], [3.838, 1.935, -9.414], [3.832, 4.5, -8.318], [3.832, 0.887, -8.316], [1.277, 4.503, -8.323], [1.275, 0.889, -8.322], [5.11, 0.01, -8.328], [2.553, 3.626, -8.329], [2.552, 0.026, -8.327], [5.112, 3.638, -8.325], [2.553, 2.717, -7.021], [-0.003, 6.325, -7.02], [5.108, 2.713, -7.02], [2.554, 6.332, -7.019], [3.831, 1.816, -7.012], [3.827, 5.427, -7.013], [1.278, 5.43, -7.015], [1.277, 1.816, -7.016], [1.28, 4.516, -5.749], [0.006, 3.608, -5.747], [0.009, -0.001, -5.746], [1.284, 0.907, -5.747], [2.558, -0.001, -5.745], [3.839, 0.898, -5.752], [2.56, 3.616, -5.747], [3.842, 4.516, -5.746], [2.56, 6.323, -4.466], [0.006, 6.32, -4.468], [3.836, 5.42, -4.469], [1.284, 5.419, -4.47], [1.282, 1.81, -4.468], [2.562, 2.71, -4.47], [3.836, 1.802, -4.473], [0.002, 2.708, -4.466], [3.832, 4.517, -3.194], [3.832, 0.903, -3.194], [1.278, 4.517, -3.194], [1.278, 0.903, -3.194], [0.0, 0.0, -3.194], [0.0, 3.613, -3.194], [2.555, 0.0, -3.194], [2.555, 3.613, -3.194], [0.0, 6.323, -1.916], [0.0, 2.71, -1.916], [2.555, 6.323, -1.916], [2.555, 2.71, -1.916], [1.278, 1.807, -1.916], [1.278, 5.42, -1.916], [3.832, 1.807, -1.916], [3.832, 5.42, -1.916], [1.278, 0.903, -0.639], [1.278, 4.517, -0.639], [3.832, 0.903, -0.639], [3.832, 4.517, -0.639], [2.555, 3.613, -0.639], [2.555, 7.227, -0.639], [5.11, 3.613, -0.639], [5.11, 7.227, -0.639], [2.555, 2.71, 0.639], [2.555, 6.323, 0.639], [0.0, 2.71, 0.639], [0.0, 6.323, 0.639], [3.832, 5.42, 0.639], [3.832, 1.807, 0.639], [1.278, 5.42, 0.639], [1.278, 1.807, 0.639], [3.832, 4.517, 1.916], [3.832, 0.903, 1.916], [1.278, 4.517, 1.916], [1.278, 0.903, 1.916], [0.0, 0.0, 1.916], [0.0, 3.613, 1.916], [2.555, 0.0, 1.916], [2.555, 3.613, 1.916], [0.0, 6.323, 3.194], [0.0, 2.71, 3.194], [2.555, 6.323, 3.194], [2.555, 2.71, 3.194], [1.278, 1.807, 3.194], [1.278, 5.42, 3.194], [3.832, 1.807, 3.194], [3.832, 5.42, 3.194], [3.832, 4.521, 4.472], [2.556, 0.002, 4.468], [-0.003, 3.613, 4.471], [0.004, 0.003, 4.467], [3.834, 0.902, 4.467], [2.557, 3.614, 4.47], [1.277, 4.515, 4.468], [1.28, 0.907, 4.47], [3.829, 5.42, 5.753], [2.553, 6.324, 5.745], [1.28, 1.805, 5.751], [3.836, 1.802, 5.746], [1.276, 5.419, 5.746], [-0.002, 6.322, 5.743], [2.56, 2.705, 5.747], [5.111, 2.708, 5.75], [0.0, 0.0, 7.013], [2.554, 3.614, 7.016], [2.554, 0.001, 7.018], [-0.0, 3.617, 7.015], [1.276, 0.9, 7.02], [1.278, 4.516, 7.017], [3.831, 4.511, 7.017], [3.832, 0.9, 7.018], [1.278, 5.422, 8.326], [3.831, 1.807, 8.327], [1.28, 1.819, 8.331], [3.83, 5.435, 8.325], [2.555, 2.684, 8.322], [0.0, 6.3, 8.321], [-0.001, 2.683, 8.317], [2.554, 6.299, 8.327], [5.1, 3.737, 9.407], [0.009, 0.124, 9.412], [2.552, 0.122, 9.435], [2.558, 3.736, 9.429], [1.274, 4.461, 9.53], [3.83, 4.461, 9.5], [1.28, 0.845, 9.506], [3.836, 0.848, 9.534], [3.863, 1.174, 11.512], [1.247, 4.787, 11.51], [3.851, 4.07, 11.422], [1.259, 0.458, 11.426], [4.746, 6.221, 12.117], [0.364, 2.609, 12.117], [2.593, 0.741, 13.163], [2.518, 4.355, 13.161], [1.285, 6.231, 13.672], [3.826, 2.619, 13.672], [3.798, 6.174, 14.278], [1.312, 2.561, 14.278], [0.291, 0.516, 15.081], [4.82, 4.13, 15.081], [2.109, 6.085, 15.839], [3.001, 2.472, 15.839], [3.687, 0.366, 16.529], [1.424, 3.979, 16.53], [1.144, 0.405, 17.191], [3.967, 4.018, 17.191], [4.713, 6.132, 17.999], [0.398, 2.519, 17.999], [2.947, 0.521, 18.658], [2.164, 4.135, 18.658], [1.398, 6.255, 19.459], [3.712, 2.64, 19.458], [3.96, 6.269, 20.116], [1.151, 2.658, 20.116], [0.422, 0.561, 20.847], [4.688, 4.173, 20.845], [2.231, 6.125, 21.571], [2.88, 2.51, 21.572], [3.8, 0.423, 22.36], [1.312, 4.045, 22.36]]}}], "notes_on_the_results": {"notes": ["the search could add or remove atoms at the chemical potentials given, as if from a reservoir, and the interface energy includes what that gained; had the two crystals been their only source, with pure elements left over, the same cells would give 3.83 J/m², or less if those elements reacted in turn"]}, "run_times": ["structure search with the learned potential PET-MAD, 2 runs (172 to 256 atoms): 1,100 to 1,226 s each on 16 vCPUs (AMD EPYC).", "r²SCAN relaxation in our DFT code, 2 runs (172 to 256 atoms): 392 to 594 s each on 16 vCPUs (Intel Xeon).", "r²SCAN single point in our DFT code (256 atoms): 2,175 s on 16 vCPUs (Intel Xeon).", "r²SCAN single point in our DFT code (172 atoms): 140 s on 16 vCPUs (Intel Xeon)."]}